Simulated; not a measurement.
{"fragment": "Si2H6", "formula": "Si2H6", "covered_by": "N(CH3)2*, 5 in the cell, or 4.0 a nm²", "face": "tetragonal WSi₂(112)", "about": "Part of a network of reactions for the thermal atomic layer deposition of WSi2 on itself. The slab was cut from the crystal at rev-vdW-DF2's lattice (a = 3.226, c = 7.858 Å), and is 8.4 Å thick, with its lowest 57% of atoms held and Si outermost. In rev-vdW-DF2 it had the lowest surface energy of 19 endings of 9 low-index faces that aren't polar, each in its smallest cell, at chemical potentials midway between those of the film's equilibria with its two neighbouring solids. In rev-vdW-DF2's tests of this slab with Cl, CO and an adatom, a finer k-mesh than the energies' moved an energy of adsorption by up to 0.005 eV (0.3%), a wider cell (where the site was the same) by 0.04 eV (2.4%), and more held layers by 0.09 eV (5.5%), where the percentages are of those energies' mean size. Its outer atoms shift off their symmetric places, in patterns that lie within 0.02 eV a cell of one another. The film is taken to be this form of the crystal, though it may grow in another, or be amorphous.", "method": "Plane-wave PAW DFT in our DFT code. rev-vdW-DF2 made the structures and vibrations, from starts that learned potentials proposed, and r²SCAN+rVV10, optB88-vdW and RPBE are single points on those structures. optB88-vdW is close kin to rev-vdW-DF2, so their agreement shows little. RPBE has no dispersion, so it binds large fragments too weakly, to the slab and to each other. A star marks what is adsorbed. Energies are electronic, with no zero-point energy unless they say so. PET-MAD ran with D3 dispersion. The slab is W24Si60, with its lowest 48 atoms held, in a cell of 1.24 nm² by 30 Å, with a dipole correction. Its k-mesh is 2×2 shifted for structures and 3×3 for energies, which are extrapolated from a Gaussian smearing of 0.2 eV. Each energy had a search for lower electronic states. rev-vdW-DF2's also tested for a magnet, and the other methods have spin only where it found one. In a bond or a structure the slab's atoms are marked (s) and the layer's (l), and z is from the slab's highest atom under the layer alone. Atoms count as bonded within 1.22 times the sum of their covalent radii plus 0.1 Å, and hollows of different stacking aren't told apart. Wavenumbers are with the slab held still, so by the reduced mass the stretch of a bond to one of its atoms is too low, by up to about half where that atom is much the lighter. The layer is held still too, so the stretch of a heavy atom's bond to one of its light atoms can be several times too low. The layer's copies are spectators, and whatever the equation names is added to them. Every structure has that same count, which stay whole on the slab but are arranged anew, and its energy is taken against the layer alone, as its own search arranged it, which needn't be the lowest way. What is added can squeeze the spectators into the rest of a small cell, which can cost more than on a wide face at this coverage. Only a metal atom that is added, bare or in a complex, may bond to spectators, and not if one of its ligands is their like. Any other bond to one counts as another species, and so as another step. Whether such a layer would form, or last at a process's temperature, isn't tested here.", "the_layer_alone_in_rev-vdW-DF2": {"copies_by_their_bonds": {"N to 1 Si": 5}}, "known_errors": ["Against 9 binding energies of H, O and small molecules on Ru, Rh and Ir, derived from measurements, the mean absolute error was 0.33 eV (29% of the mean size) in rev-vdW-DF2, 0.49 (43%) in r²SCAN+rVV10, 0.33 (29%) in optB88-vdW and 0.29 (25%) in RPBE. In rev-vdW-DF2, all of them were too strong. RPBE's error is mostly that of NH₃ and two alkanes, which it binds too weakly or not at all. In rev-vdW-DF2, 7 differences between them of over 0.2 eV (0.61 on average) were 25% off, and 100% had the right sign. So rev-vdW-DF2 missed our pass mark (0.2 eV and 25%, with differences under 50% off and 85% right in sign). Trends between faces are barely tested. No measured case had a halogen, a precursor or a large ligand, or was on Mo or a compound.", "That check is of clean faces. Among spectators only two values were checked, water's binding among O on Ru and CO's barrier to burning among O on Rh (with 0.44 of a layer, against the measured 0.5), and the mean absolute error was 0.18 eV (20% of the mean size) in rev-vdW-DF2, 0.33 (37%) in r²SCAN+rVV10, 0.18 (21%) in optB88-vdW and 0.27 (30%) in RPBE. These are too few for a pass.", "A lower arrangement may exist. A fragment that is no step's reactant has seldom had such a start.", "Of 161 random states and tops on covered faces, a search twice as long from another seed found one lower by over 0.1 eV for 29 (18%), by 1.12 eV at most, and only a higher one for 25. It found one for 1 of the 2 that had none.", "In 14 random cases with no spin in the narrower cells, VASP's r²SCAN+rVV10 gave the saddles' heights over their two ends within 0.008 eV of this program's on average (1.0% of their mean size), and 0.04 eV at worst."], "search": "The learned potential PET-MAD relaxed 56 starts, and then 48 changes to the lowest. The starts brought the free molecule down onto the layer or into a hole in it, or took its poses from the clean face, so a lower form may lie behind a barrier. Another learned potential relaxed the lowest again. DFT relaxed 5 of the proposed structures.", "reaction": "Si2H6(g) → Si2H6*", "its_energy_eV": {"covered": {"rev-vdW-DF2": -0.34, "r²SCAN+rVV10": -0.35, "optB88-vdW": -0.46, "RPBE": 0.23, "range": "0.69 eV, 200% of their mean size (0.12 eV without RPBE)", "signs": "differ, but only by RPBE's"}, "clean": {"rev-vdW-DF2": -0.39, "r²SCAN+rVV10": -0.38, "optB88-vdW": -0.46, "RPBE": 0.2}}, "rise_from_the_clean_face_eV": {"rev-vdW-DF2": 0.05, "r²SCAN+rVV10": 0.03, "optB88-vdW": 0.0, "RPBE": 0.02, "range": "0.05 eV, of values near zero (0.05 eV without RPBE)", "signs": "too near zero to tell"}, "in_rev-vdW-DF2": {"bonded": "it lies clear of the slab", "bonded_on_the_clean_face": "no bond to the slab", "bonds_to_the_slab_Å": "none, and the nearest contact is 3.16 Å", "own_bonds_Å": {"Si1–H2": 1.49, "Si1–H3": 1.49, "Si1–H4": 1.49, "Si1–Si5": 2.35, "Si5–H6": 1.5, "Si5–H7": 1.5, "Si5–H8": 1.49}, "bader_charge_e": -0.0, "bader_charges_e": {"Si1": 1.93, "H2": -0.65, "H3": -0.65, "H4": -0.65, "Si5": 1.94, "H6": -0.64, "H7": -0.64, "H8": -0.64}, "work_function_eV": {"the_layer_alone": 3.69, "with_it": 3.75}, "wavenumbers_cm-1": "36 38 49 69 83 145 200 364 381 418 610 612 809 882 908 910 923 925 2113 2143 2148 2150 2157 2159", "to_the_nearest_spectators_Å": ["Si5–H(l) 3.10", "Si1–H(l) 3.15", "Si5–H(l) 3.38"], "structure_Å": "Si1 0.00 0.00 5.73; H2 -0.32 0.25 7.16; H3 1.49 -0.07 5.58; H4 -0.58 -1.32 5.33; Si5 -0.87 1.73 4.41; H6 -2.36 1.79 4.54; H7 -0.53 1.53 2.96; H8 -0.31 3.04 4.85; H(l) -2.01 3.59 2.20; H(l) 0.58 -0.80 2.73; H(l) 0.66 3.99 2.42"}, "run_times": ["a search for a fragment's layers with the learned potential PET-MAD (165 atoms): 5,395 s on 16 vCPUs (AMD EPYC).", "anneals by molecular dynamics, and relaxations with a learned potential, and not DFT (129 atoms): 86 s on one shared H100.", "relaxations with a learned potential, and not DFT, 2 runs (129 to 137 atoms): 1 to 2 s each on one shared H100.", "rev-vdW-DF2 relaxation of a slab in our DFT code, 9 runs (129 to 137 atoms): 134 to 443 s each on 16 vCPUs (AMD EPYC, Intel Xeon).", "rev-vdW-DF2 single point on a slab in our DFT code, with a search for lower electronic states, 4 runs (129 to 137 atoms): 27 to 514 s each on 16 vCPUs (AMD EPYC, Intel Xeon).", "a search for a fragment's poses with the learned potential PET-MAD (92 atoms): 310 s on 16 vCPUs (AMD EPYC).", "a search for a fragment's poses among spectators with the learned potential PET-MAD (137 atoms): 617 s on 16 vCPUs (AMD EPYC).", "r²SCAN+rVV10 single point on a slab in our DFT code, with a search for lower electronic states, 2 runs (129 to 137 atoms): 130 to 140 s each on 16 vCPUs (AMD EPYC).", "optB88-vdW single point on a slab in our DFT code, with a search for lower electronic states, 2 runs (129 to 137 atoms): 47 to 58 s each on 16 vCPUs (AMD EPYC).", "RPBE single point on a slab in our DFT code, with a search for lower electronic states, 2 runs (129 to 137 atoms): 39 to 61 s each on 16 vCPUs (AMD EPYC, Intel Xeon).", "rev-vdW-DF2 force constants of an adsorbate by finite differences in our DFT code, 2 runs (137 atoms): 329 to 333 s each on 16 vCPUs (AMD EPYC)."]}